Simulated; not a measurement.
{"formula": "Na2IrO3", "space_group": "C2/m", "property": "relaxed structure and formation energy", "method": {"name": "r²SCAN", "program": "Our DFT code, and our DFT code for spin–orbit coupling, in r²SCAN's locally collinear form", "known_error": "On oxides and halides in our tests, it missed measured formation enthalpies by 0.07 eV per atom and volumes by 1% on average. Its competing phases and elements may have used one too. Put on one zero, their energies agreed within 0.13 meV per atom in nine of ten, but about one magnetic run in fifty ended in another state."}, "notes": ["A learned potential took the relaxation's first steps, and DFT finished it. No distortion of lower symmetry was looked for, except any that an order of spins or orbitals brings, so the crystal may be unstable against one.", "The values with spin–orbit coupling rest on a further run, with no atom moved and the spins started along c. All the others leave it out. In our tests on six compounds, our DFT code and VASP differed by 0.01 eV per atom on average in the coupling's effect on the formation energy.", "The hull is built from a list of measured and predicted phases of these elements, in the same method. Most of those were relaxed by a learned potential and then loosely by DFT, which in a few left the potential's cell as it was.", "In our tests the cohesive energies of 22 transition metals missed by 0.4 eV per atom on average, and a compound carries its elements' errors in proportion.", "A label such as Na1 counts that element's sites, in the structure's order.", "The formation energy is relative to bcc Na, fcc Ir and O₂ molecules.", "Its two gaps alone don't show whether spin–orbit coupling has inverted the bands.", "Without a U, r²SCAN can turn an insulating oxide or halide with moments into a metal.", "The magnetic orders were compared without spin–orbit coupling, which is strong on Ir, and can change which is lowest.", "r²SCAN can give a metal moments that are too large, or that the real one lacks, and can choose the wrong order."], "caution": "Some of these results are doubtful; see the notes after them.", "values": {"formation_energy_eV_per_atom": -1.372, "energy_above_hull_meV_per_atom": 8, "cohesive_energy_eV_per_atom": 4.34, "band_gap_eV": 0.0, "states_at_fermi_level_per_eV_per_atom": 0.11, "unenhanced_sommerfeld_coefficient_mJ_per_K2_per_mol_of_atoms": 0.26, "density_g_per_cm3": 7.03, "volume_Å3_per_atom": 11.26, "magnetic_order": "antiferromagnetic", "kind_of_order_is_decided_in_this_method": false, "net_moment_μB_per_formula_unit": 0.0, "formation_energy_with_spin_orbit_eV_per_atom": -1.4, "band_gap_with_spin_orbit_eV": 0.18, "dimensions_of_bonding": 3, "is_polar": false, "nearest_neighbours_Å": {"Ir–O": 2.03, "Na–O": 2.25}, "neighbours": {"Na1": "6 O (2 at 2.25 and 4 at 2.46 Å) [NaO₆ octahedron, angles 79 to 101°]", "Na2": "6 O (2 at 2.28 and 4 at 2.29 Å) [NaO₆ octahedron, angles 80 to 100°]", "Na3": "6 O (2 at 2.27, 2 at 2.41 and 2 at 2.49 Å) [NaO₆ octahedron, angles 78 to 102°]", "Ir": "6 O (2 at 2.03, 2 at 2.04 and 2 at 2.05 Å) [IrO₆ octahedron, angles 78 to 95°]", "O1": "2 Ir at 2.05 Å (101° apart) and 4 Na (1 at 2.25, 1 at 2.28 and 2 at 2.41 Å)", "O2": "2 Ir at 2.03 and 2.04 Å (102° apart) and 4 Na at 2.27 to 2.49 Å"}, "shortest_distances_of_other_pairs_Å": {"Na–Na": 3.02, "Na–Ir": 3.15, "Ir–Ir": 3.15}, "lowest_mixture_of_other_formulas": [{"formula": "Na3IrO4", "space_group": "C2/m", "share_of_atoms": 0.889, "formation_energy_eV_per_atom": -1.464, "structure_is_from": "our own calculations"}, {"formula": "IrO2", "space_group": "P4_2/mnm", "share_of_atoms": 0.083, "formation_energy_eV_per_atom": -0.949, "structure_is_from": "the Materials Project"}, {"formula": "Ir", "share_of_atoms": 0.028}], "energy_above_that_mixture_meV_per_atom": 8}, "measured": ["The measured band gap is about 0.34 eV, at 130 K, by photoemission with potassium doping, on a single crystal, taken here to be of the form with space group C2/m (Comin et al., arXiv:1204.4471, 2012).", "The measured magnetic order is antiferromagnetic, in a zigzag pattern, at 1.5 K, by neutron scattering, on co-aligned single crystals (Bertin et al., arXiv:2602.14563, 2026).", "The measured ordered moment of its Ir atoms is 0.22 μB, at a low temperature, by neutron diffraction, on a single crystal (Ye et al., arXiv:1202.3995, 2012).", "The measured Néel temperature is 15 K, from magnetic neutron reflections, on co-aligned single crystals (Bertin et al., arXiv:2602.14563, 2026).", "The measured Weiss temperature is −125 K, from the magnetic susceptibility (quoted by Trebst, arXiv:1701.07056, 2017).", "The measured bulk modulus is 89.9 GPa, by high-pressure x-ray diffraction, on a single crystal (Hermann et al., arXiv:1711.00713, 2017).", "A measured gap includes the effects of vibrations and of spin–orbit coupling, which usually narrow it, and an optical one is lower again by the exciton's binding. Where the gap is indirect, a value that isn't said to be direct or indirect may be the lowest direct gap.", "A real order can be non-collinear, or repeat over a longer distance than any of the few arrangements that are calculated.", "An ordered moment that is measured by neutrons includes the orbital part, and in an antiferromagnet is lowered by zero-point fluctuations of the spins, while a calculated one is the spin within a sphere.", "Measured: band gap 0.34 eV (monoclinic layered honeycomb, single crystal, 130 K, angle-integrated photoemission with in-situ potassium deposition)."], "structure": {"cell": {"a": 5.471, "b": 9.458, "c": 5.545, "beta": 109.6}, "sites": [["Na", "2a", 0, 0, 0], ["Na", "2d", 0, 0.5, 0.5], ["Na", "4g", 0, 0.3404, 0], ["Ir", "4h", 0, 0.167, 0.5], ["O", "4i", 0.2025, 0, 0.707], ["O", "8j", 0.2456, 0.1848, 0.2948]], "relaxed_in": "r²SCAN", "before_relaxation": {"source": "a calculated one from the Materials Project", "space_group": "C2/m", "cell": {"a": 5.477, "b": 9.47, "c": 5.533, "beta": 109.67}, "sites": [["Na", "2a", 0, 0, 0], ["Na", "2d", 0, 0.5, 0.5], ["Na", "4g", 0, 0.3405, 0], ["Ir", "4h", 0, 0.1669, 0.5], ["O", "4i", 0.204, 0, 0.709], ["O", "8j", 0.2453, 0.1843, 0.2928]]}}, "notes_on_the_results": {"notes": ["The states at the Fermi level are averaged over about 0.1 eV. Its bands overlap so little that this average may be what gives it most of them, so they and the Sommerfeld coefficient are only rough.", "Another structure of this formula, one built by analogy with a form of Li₂IrO₃, in space group Fddd, lies 1 meV per atom above the crystal, which counts as a tie, and has nearly the same volume.", "The relaxed crystal is itself among the listed phases, one from the Materials Project, and the Materials Project or the COD lists a sample in its space group.", "The magnetic order is undecided, since the lowest states are too close to rank with confidence.", "Any gap is under 0.05 eV, as the valence and conduction bands touch or nearly do.", "The run with the coupling has a gap of 0.18 eV, and the ground state has none without it, where one under 0.05 eV counts as none. The spins' common axis was held where it started, and another may be lower in energy.", "With spin–orbit coupling, Ir's spin density can point many ways within each atom, and r²SCAN has no unique form for that. The run with it takes the locally collinear form, which follows the spin's direction at each point. The gap and Ir's spin can depend strongly on that choice, and on the code. The projected form, which is our DFT code's default and takes only the spin along one axis, tends to give narrower gaps, and the multicollinear form wider ones. None is known to be the most accurate. We haven't tested this form's energies or densities of states against another code."]}, "run_times": {"relaxation_and_ground_state": ["Our DFT code, r²SCAN single point, 15 runs: from 8 s (12 atoms, 6×6×6 k-mesh, light settings) to 68 s (12 atoms, 810 k-points, spin-polarised) on 4 vCPUs, summing to 6.9 min.", "Our DFT code, r²SCAN single point, 4 runs (spin-polarised, light settings): from 3 s (24 atoms, 108 k-points) to 4 s (48 atoms, 60 k-points) on one H100 GPU, summing to 13 s.", "Our DFT code, r²SCAN single point (12 atoms, 240 k-points, spin-polarised, light settings): 7 s on 16 vCPUs (AMD EPYC).", "Our DFT code, r²SCAN relaxation (12 atoms, 288 k-points, spin-polarised, 6 steps): 4 s on one H100 GPU.", "Our DFT code, r²SCAN single point with band energies (24 atoms, 405 k-points, bands at 244 k-points, spin-polarised): 1.9 min on 16 vCPUs (Intel Xeon).", "Our DFT code, r²SCAN single point with band energies, 2 runs (24 atoms, 405 k-points, spin-polarised): 52 s (bands at 26 k-points) and 96 s (bands at 9 k-points) on 4 vCPUs.", "Our DFT code, r²SCAN single point with band energies (24 atoms, 75 k-points, bands at 12 k-points, with the density of states on a finer mesh, spin-polarised): 74 s on 16 vCPUs (Intel Xeon).", "Our DFT code, r²SCAN+SOC single point with band energies (24 atoms, 75 k-points, bands at 12 k-points, with a search for the band edges over many further k-points, with the density of states on a finer mesh): 7.5 min on 16 vCPUs (Intel Xeon).", "Together these used 3.5 vCPU-hours and 17 s of an H100."]}}